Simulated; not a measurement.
{"formula": "BaCa2Si2", "space_group": "P2_1/m", "property": "relaxed structure and formation energy", "method": {"name": "r²SCAN", "program": "dft", "known_error": "On alloys and other crystals with few anions or none in our tests, it missed measured formation enthalpies by 0.05 eV per atom and volumes by 1.5% on average. Its competing phases and elements may have used any of our builds. Put on one zero, their energies agreed within 0.13 meV per atom in nine of ten, but about one magnetic run in fifty ended in another state."}, "notes": ["A learned potential took the relaxation's first steps, and DFT finished it. No distortion of lower symmetry was looked for, except any that an order of spins or orbitals brings, so the crystal may be unstable against one.", "The hull is built from a list of measured and predicted phases of these elements, in the same method. Most of those were relaxed by a learned potential and then loosely by DFT, which in a few left the potential's cell as it was.", "A label such as Ca1 counts that element's sites, in the structure's order.", "The formation energy is relative to bcc Ba, fcc Ca and diamond Si."], "caution": "Some of these results are doubtful; see the notes after them.", "structure": {"cell": {"a": 5.346, "b": 4.579, "c": 12.398, "beta": 96.43}, "sites": [["Ba", "2e", 0.1802, 0.25, 0.2446], ["Ca", "2e", 0.3455, 0.25, 0.8844], ["Ca", "2e", 0.7514, 0.25, 0.5061], ["Si", "2e", 0.2872, 0.25, 0.6442], ["Si", "2e", 0.8769, 0.25, 0.9865]], "relaxed_in": "r²SCAN", "before_relaxation": {"source": "a calculated one from the Alexandria database", "space_group": "P2_1/m", "cell": {"a": 5.365, "b": 4.549, "c": 12.458, "beta": 96.51}, "sites": [["Ba", "2e", 0.1793, 0.25, 0.2455], ["Ca", "2e", 0.3462, 0.25, 0.884], ["Ca", "2e", 0.7515, 0.25, 0.5062], ["Si", "2e", 0.2883, 0.25, 0.6452], ["Si", "2e", 0.8753, 0.25, 0.9856]]}}, "values": {"formation_energy_eV_per_atom": -0.466, "energy_above_hull_meV_per_atom": 99, "cohesive_energy_eV_per_atom": 3.57, "band_gap_eV": 0.0, "states_at_fermi_level_per_eV_per_atom": 0.27, "unenhanced_sommerfeld_coefficient_mJ_per_K2_per_mol_of_atoms": 0.63, "density_g_per_cm3": 3.01, "volume_Å3_per_atom": 30.15, "magnetic_order": "none", "dimensions_of_bonding": 3, "is_polar": false, "nearest_neighbours_Å": {"Si–Si": 2.64, "Ca–Si": 2.93, "Ba–Si": 3.42}, "neighbours": {"Ba": "7 Si at 3.42 to 3.79 Å and 8 Ca at 3.83 to 4.20 Å", "Ca1": "5 Si at 2.93 to 3.10 Å, 4 Ba (2 at 3.83 and 2 at 3.89 Å) and 2 Ca at 3.89 Å", "Ca2": "4 Si (2 at 2.94 and 2 at 3.17 Å), 4 Ca at 3.52 Å and 4 Ba (2 at 3.83, 1 at 4.17 and 1 at 4.20 Å)", "Si1": "5 Ca (2 at 2.94, 1 at 2.96 and 2 at 3.17 Å) and 4 Ba (2 at 3.76 and 2 at 3.79 Å)", "Si2": "2 Si at 2.64 Å (120° apart), 4 Ca (1 at 2.93, 1 at 2.98 and 2 at 3.10 Å) and 3 Ba (1 at 3.42 and 2 at 3.65 Å)"}, "lowest_mixture_of_other_formulas": [{"formula": "BaCaSi", "space_group": "Pnma", "share_of_atoms": 0.6, "formation_energy_eV_per_atom": -0.535, "structure_is_from": "the Materials Project"}, {"formula": "CaSi", "space_group": "Cmcm", "share_of_atoms": 0.4, "formation_energy_eV_per_atom": -0.609, "structure_is_from": "the Materials Project"}], "energy_above_that_mixture_meV_per_atom": 99}, "notes_on_the_results": {"notes": ["The states at the Fermi level are averaged over about 0.1 eV. Its bands overlap so little that this average may be what gives it most of them, so they and the Sommerfeld coefficient are only rough.", "Another structure of this formula, one built by analogy with a form of BaMg₂Si₂, in space group I4/mmm, lies 58 meV per atom above the crystal.", "No moments survive from a start with parallel spins.", "It has no gap, as the valence and conduction bands overlap, by at least 0.20 eV."]}, "run_times": {"relaxation_and_ground_state": ["The learned potential PET-MAD, first guess at the structure, which DFT may not use (10 atoms): 12 s on 4 vCPUs (AMD EPYC).", "r²SCAN single point, 2 runs (10 atoms): 11 s (120 k-points, light settings) and 20 s (32 k-points, spin-polarised) on 4 vCPUs (AMD EPYC).", "r²SCAN single point, 2 runs (10 atoms): 7 s (120 k-points, spin-polarised, light settings) and 10 s (294 k-points) on 16 vCPUs (AMD EPYC).", "r²SCAN relaxation (10 atoms, 120 k-points, 7 steps): 11 s on 16 vCPUs (AMD EPYC).", "r²SCAN single point with band energies, 3 runs (10 atoms, 144 k-points): from 7 s (bands at 36 k-points) to 11 s (bands at 30 k-points) on 16 vCPUs (AMD EPYC), summing to 28 s.", "Together these used 18 vCPU-minutes."]}}